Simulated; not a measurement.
{"formula": "ZrAlSb2", "space_group": "Amm2", "property": "optical response and colour of a metal", "method": {"name": "r²SCAN", "program": "dft", "known_error": "In our tests on 21 metals, its reflectance near 633 nm missed the measured one by 4 percentage points in the median, but by 19 to 28 in copper, TiN and AuAl₂, and in an earlier test by 38 in VN."}, "notes": ["The spectrum is that of independent particles, without local fields or spin–orbit coupling. The free electrons' damping isn't calculated, but taken as 0.1 eV. The transitions between bands are smeared by 0.1 eV, and their lifetimes, which would smooth peaks and dips, are left out.", "A reflectance is a flat surface's at normal incidence, and the colour is that of its mirror reflection in daylight. They and ε are means over polarisations. The film is free-standing and has that mean ε, and the sunlight is AM1.5G. The sphere is far smaller than the wavelength, and a value for a range is a mean over photon energy.", "The lowest plasmon is taken as the first energy at which ε₁ rises through zero with an ε₂ under 2, or under 5 if that zero is sharp. The strongest peak of energy loss can lie far higher. Over 8 eV ε₁ often grazes zero, so the plasmon can be many eV wide, and another zero could have counted. Its energy hasn't been tested against measurement."], "structure": {"cell": {"a": 4.135, "b": 3.952, "c": 11.255}, "sites": [["Zr", "2a", 0, 0, 0], ["Al", "2b", 0.5, 0, 0.1854], ["Sb", "2a", 0, 0, 0.7088], ["Sb", "2b", 0.5, 0, 0.4231]], "relaxed_in": "r²SCAN", "starting_structure": "a calculated one from the Alexandria database"}, "values": {"unscreened_plasma_energy_of_free_electrons_eV": 4.25, "least_unscreened_plasma_energy_over_polarisations_eV": 1.78, "polarisation_of_plasmon_and_onset": "along b", "lowest_plasmon_eV": 16.54, "interband_onset_eV": null, "reflectance_percent": {"450 nm": 51, "550 nm": 49, "633 nm": 48, "650 nm": 48}, "permittivity_at_633_nm": {"ε1": 12, "ε2": 18}, "interband_ε2": {"0.5 eV": 33, "0.75 eV": 33, "1 eV": 20, "1.25 eV": 13, "1.5 eV": 15, "2 eV": 19, "3 eV": 21, "5 eV": 12}, "colour_CIELAB": {"L*": 76, "a*": 1, "b*": -1, "C*": 2}, "sunlight_absorbed_by_an_opaque_piece_percent": 47, "daylight_through_a_10_nm_film_percent": 22, "width_of_hyperbolic_range_eV": 0.0, "absorption_of_a_small_sphere_in_water_um2_per_um3": {"400 to 700 nm": 10, "700 to 1350 nm": 5.9}, "mean_interband_ε2_from_800_to_2500_nm": 23}, "ground_state": {"method": "r²SCAN", "program": "dft", "energy_above_hull_meV_per_atom": 62, "magnetic_order": "none"}, "notes_on_the_results": {"notes": ["The free electrons' plasma energy is 4.25 eV (4.8 along a, 5.3 along b and 1.8 along c). The plasmon is given for light polarised along b, where the crystal conducts best. That polarisation's ε₁ first rises through zero at 1.36 eV, but with an ε₂ of 12 that is too damped to count as a plasmon. The lowest zero that is sharp, or has little loss, is the plasmon at 16.54 eV.", "Up to 8 eV, the mean ε₂ of the transitions between bands has local peaks of 37 at 0.6 eV and 22 at 2.8 eV. For light polarised along b, the ε₂ of the transitions between bands is already over 1 at 0.3 eV, the lowest energy that is looked at, so no onset is given. A clear window, in which it stays under 1 just above the plasmon, is looked for only where the plasmon lies under 5 eV.", "At 633 nm, depending on the polarisation, it reflects 45% along a, 51% along b and 49% along c, a contrast of 5 points by the unrounded values.", "Between 0.5 and 5 eV, a small sphere of it in water absorbs with its most prominent peak at 1.28 eV, where its cross-section for each volume is 7.3 μm² per μm³ and ε is −4.0 + 12i for the polarisation that absorbs most. By 5 eV that cross-section has risen further, to 44. The sphere's plasmon needs ε₁ near −3.5 and a small ε₂.", "From 0.3 eV, the lowest energy that is looked at, to 1.36 eV, ε₁ is negative for one polarisation and positive for another, and that is the widest of several such stretches. But to count as hyperbolic it has to be larger in size than ε₂ in both, and no such range is 0.05 eV wide. Within that stretch it comes nearest at 0.38 eV, where ε is −97 + 76i along a, −144 + 74i along b and 28 + 35i along c."]}, "run_times": {"this_property": ["r²SCAN single point with independent-particle optics (4 atoms, 672 k-points, 336-point k-mesh for the optics, 55 bands, k·p interpolation between the k-points): 32 s on 4 vCPUs (AMD EPYC)."]}}